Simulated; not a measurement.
{"material": "amorphous SiO₂/largely crystalline HfO₂ with an oxide layer of 50% Ga and 50% Sn", "family": "dipole layers between amorphous silica and largely crystalline hafnia", "design": {"dopant": "Sn", "codopant": "Ga", "share": 50}, "added_cations_1e14_per_cm2": {"Ga": 3.63, "Sn": 3.63}, "method": "Learned potentials made this structure. NEP89 quenched the two films, and PET-MAD relaxed them, and then, with every mass set to 25 u, melted the middle of the stack at 5000 K, held it at 3200 K for 4.5 ps, cooled it to 1400 K in 9 ps and then to 100 K, and relaxed it. r²SCAN at 500 eV (PAW, Γ point, dipole correction) then relaxed it for up to 12 steps, towards 0.12 eV/Å. Atoms tagged 0 stayed where the potentials put them, and those tagged 2 moved as one body. The undoped stacks' and crystalline oxides' values were calculated beforehand in the DFT code, with the same PAW files. A threshold shift is the vacuum step of a blank, which is the same stack with a layer of HfO₂, less this stack's.", "check_against_measurements": "This method missed its check: for six elements, differences between mean shifts were 0.32 V off, where 0.25 was allowed and predicting no change gives 0.44. That supports a large change's direction, and not its size. The other quantities are unchecked. No measured shift was compared for Ga. No measured shift was compared for Sn.", "limits": "There is no silicon channel, gate metal or fixed charge, and the layer was put at the interface by hand. The potentials have no explicit long-range electrostatics. PET-MAD's energies favour large dipoles more than r²SCAN's do, so it probably exaggerates differences between layers. The slab's free faces can set its gap. The melt's height is fixed by an assumed volume for each oxide, which the added thickness mostly repeats.", "note": "This is one small glass. Its step scatters from glass to glass by 0.6 to 1.2 V, depending on the layer, so only the mean of many is a prediction. A state's shares are as the DFT code divides it among the atoms, and another division would give other shares.", "zero_of_the_shifts": "The blank only adds HfO₂ to HfO₂, which should shift nothing, yet its vacuum step lies 0.26 ± 0.05 V from that of the stack with no layer, for an unknown cause. So the zero of these shifts is unsure by about that much, and those from the blank were mostly more negative than the measured ones.", "threshold_shift_of_all_cells_V": {"mean": 0.035, "standard_error": 0.071, "cells": 122, "mean_from_the_stack_with_no_layer": 0.296}, "r2SCAN": {"vacuum_step_hafnia_less_silica_eV": -1.074, "slab_gap_eV": 3.027, "highest_filled_state_shares": {"O": 0.95, "Si": 0.0, "Hf": 0.05, "Sn": 0.0, "Ga": 0.0}, "lowest_empty_state_shares": {"O": 0.57, "Si": 0.02, "Hf": 0.04, "Sn": 0.26, "Ga": 0.12}, "threshold_shift_V": -0.571, "largest_force_left_eV_per_angstrom": 0.645, "dopants": {"Ga": {"effective_coordination_number": 4.01, "oxygen_bond_angstrom": 1.877, "share_of_its_oxygens_on_Si": 0.07, "share_of_its_oxygens_on_Hf": 0.64}, "Sn": {"effective_coordination_number": 4.47, "oxygen_bond_angstrom": 1.982, "share_of_its_oxygens_on_Si": 0.47, "share_of_its_oxygens_on_Hf": 0.29}}, "Si_O_Si_bridges": 43, "oxygens_on_one_Si": 10, "O_O_bonds": 0}, "structure_from_the_learned_potentials": {"cell_angstrom": [10.5, 10.5, 29.0], "elements": "O O O O O O Si Si Si O O O Si O Si Si Si Si O O O O O Si O O O Si O O Si O O O Si O O O Si O O Si O O O O O Si Si O Si O O O O O Si O O Si O Si O Si Si Si O O Si O O O O Hf Hf O Hf Hf O O Hf O O O Hf O O O O O O O Hf O Hf O O O O O Hf Hf O O O Hf Hf Hf O Hf O Hf O O O Hf O Hf O O O O O Hf O O O O O Hf O O Hf O Hf O O O Hf O O Hf Hf O O O Sn Sn Ga O O O Ga O O O O Sn O O Sn Ga O Ga O O", "tags": "1100110000001101000110000111010110110110110000010000101110000101010101111222211212222121212221212122212221121111211212122121111222121111111122121111111111111111111111", "positions_angstrom": [[2.136, 0.078, 15.313], [3.482, 5.488, 10.838], [2.245, 6.961, 6.028], [9.739, 0.756, 5.242], [1.186, 1.101, 11.234], [7.042, 10.094, 10.264], [4.377, 3.445, 6.81], [8.325, 4.834, 6.59], [2.793, 5.748, 6.957], [3.972, 4.904, 6.178], [1.731, 2.239, 8.88], [9.006, 8.667, 5.57], [4.138, 9.213, 11.437], [5.3, 8.672, 12.434], [6.05, 4.673, 8.818], [7.706, 0.311, 11.574], [5.438, 9.182, 6.646], [8.047, 7.608, 6.367], [8.058, 1.578, 7.013], [2.787, 3.132, 11.39], [3.822, 7.995, 10.399], [2.16, 9.079, 7.779], [0.265, 2.458, 6.818], [9.608, 6.411, 8.601], [4.755, 3.789, 8.37], [7.084, 3.765, 9.669], [5.065, 5.831, 15.707], [0.246, 10.266, 11.272], [3.973, 8.956, 5.971], [8.286, 4.115, 11.829], [6.451, 1.424, 6.89], [7.084, 1.812, 11.606], [5.426, 3.766, 11.546], [10.213, 9.863, 7.449], [9.7, 4.71, 11.194], [0.235, 3.576, 10.67], [1.187, 9.284, 5.372], [5.599, 6.072, 9.484], [5.212, 4.624, 14.583], [9.506, 5.06, 7.703], [9.417, 5.897, 10.108], [3.902, 4.265, 11.811], [5.422, 9.258, 8.289], [1.712, 4.614, 7.429], [3.032, 2.526, 6.696], [6.487, 8.022, 6.24], [5.645, 2.652, 6.178], [4.042, 6.549, 9.745], [9.346, 2.083, 6.152], [3.34, 6.514, 8.269], [2.411, 8.58, 6.243], [6.914, 4.845, 7.437], [7.531, 10.154, 13.043], [8.411, 7.38, 7.976], [0.554, 9.426, 9.92], [9.267, 0.4, 11.229], [1.514, 2.522, 10.527], [0.404, 7.352, 8.372], [8.251, 6.157, 5.653], [1.647, 2.975, 7.451], [6.047, 0.08, 6.087], [4.917, 7.455, 15.979], [5.942, 1.275, 8.423], [6.949, 3.349, 11.221], [10.173, 9.781, 5.828], [5.734, 10.437, 9.36], [8.738, 3.546, 5.669], [4.531, 10.48, 10.454], [0.667, 8.96, 8.393], [6.732, 4.758, 13.997], [1.84, 7.085, 13.281], [2.965, 9.748, 12.407], [0.354, 1.324, 18.061], [2.039, 4.487, 22.226], [9.036, 4.481, 22.232], [0.287, 0.346, 21.934], [0.293, 7.07, 23.327], [7.319, 8.037, 19.643], [5.6, 9.423, 20.173], [7.29, 5.596, 21.947], [3.709, 1.789, 15.687], [7.29, 0.347, 21.941], [5.542, 5.927, 23.758], [0.272, 3.067, 21.743], [3.789, 1.818, 23.327], [4.555, 7.329, 17.589], [2.037, 0.678, 23.744], [5.479, 4.239, 20.049], [5.536, 3.115, 23.711], [9.111, 6.941, 19.847], [2.047, 8.37, 23.69], [3.806, 8.32, 21.739], [0.284, 1.819, 23.326], [5.48, 6.895, 19.895], [3.797, 7.073, 23.326], [1.965, 4.268, 20.013], [9.043, 8.368, 23.704], [3.982, 9.885, 18.302], [2.043, 5.931, 23.75], [2.031, 3.117, 23.693], [5.543, 9.732, 22.222], [0.323, 8.115, 19.547], [9.039, 0.672, 23.752], [3.792, 0.347, 21.932], [5.547, 8.369, 23.702], [7.161, 2.838, 19.608], [8.747, 0.302, 18.323], [5.542, 4.482, 22.235], [2.202, 2.763, 14.979], [3.724, 3.018, 19.566], [2.067, 1.752, 20.01], [5.59, 5.548, 18.373], [5.534, 0.672, 23.75], [8.984, 4.213, 20.071], [0.76, 9.393, 17.975], [7.286, 1.819, 23.334], [5.303, 1.73, 19.757], [9.038, 9.732, 22.225], [4.986, 3.268, 15.41], [9.046, 5.925, 23.756], [3.797, 3.068, 21.746], [2.088, 9.438, 20.12], [3.794, 5.594, 21.942], [2.156, 0.362, 18.618], [7.184, 4.209, 18.13], [9.033, 5.519, 16.28], [1.428, 5.505, 16.057], [9.03, 3.116, 23.71], [7.285, 3.065, 21.749], [2.041, 9.736, 22.219], [0.123, 6.799, 17.893], [0.289, 5.593, 21.941], [3.92, 8.22, 19.551], [4.92, 0.451, 14.874], [0.209, 2.796, 19.629], [3.358, 1.862, 17.711], [8.949, 1.744, 19.775], [7.074, 1.41, 18.102], [1.827, 5.392, 18.189], [2.207, 7.008, 19.361], [0.287, 8.318, 21.741], [7.295, 7.072, 23.333], [8.92, 5.457, 18.362], [7.296, 8.317, 21.744], [9.032, 0.059, 16.332], [7.28, 6.699, 18.107], [5.97, 9.532, 14.072], [8.634, 5.111, 14.296], [0.104, 7.328, 12.907], [0.725, 8.395, 15.395], [3.818, 8.225, 15.129], [7.172, 9.456, 18.247], [5.689, 0.178, 18.723], [0.199, 4.169, 18.148], [4.06, 4.707, 13.391], [10.199, 5.549, 12.468], [3.722, 4.595, 18.128], [2.308, 8.829, 14.035], [0.279, 9.212, 12.539], [9.372, 7.01, 14.298], [0.377, 10.208, 16.115], [0.994, 4.006, 15.109], [6.302, 8.202, 15.51], [10.456, 6.777, 15.945], [9.903, 3.616, 14.425], [9.172, 9.474, 19.934]]}, "structure_after_r2SCAN": {"cell_angstrom": [10.5, 10.5, 29.0], "elements": "O O O O O O Si Si Si O O O Si O Si Si Si Si O O O O O Si O O O Si O O Si O O O Si O O O Si O O Si O O O O O Si Si O Si O O O O O Si O O Si O Si O Si Si Si O O Si O O O O Hf Hf O Hf Hf O O Hf O O O Hf O O O O O O O Hf O Hf O O O O O Hf Hf O O O Hf Hf Hf O Hf O Hf O O O Hf O Hf O O O O O Hf O O O O O Hf O O Hf O Hf O O O Hf O O Hf Hf O O O Sn Sn Ga O O O Ga O O O O Sn O O Sn Ga O Ga O O", "tags": "1100110000001101000110000111010110110110110000010000101110000101010101111222211212222121212221212122212221121111211212122121111222121111111122121111111111111111111111", "positions_angstrom": [[1.563, 0.095, 14.992], [3.369, 5.536, 10.711], [2.245, 6.961, 6.028], [9.739, 0.756, 5.242], [1.096, 1.122, 11.211], [6.939, 10.171, 10.304], [4.377, 3.445, 6.81], [8.325, 4.834, 6.59], [2.793, 5.748, 6.957], [3.972, 4.904, 6.178], [1.731, 2.239, 8.88], [9.006, 8.667, 5.57], [4.026, 9.306, 11.306], [5.195, 8.83, 12.31], [6.05, 4.673, 8.818], [7.631, 0.414, 11.57], [5.438, 9.182, 6.646], [8.047, 7.608, 6.367], [8.058, 1.578, 7.013], [2.567, 3.221, 11.293], [3.806, 8.049, 10.307], [2.16, 9.079, 7.779], [0.265, 2.458, 6.818], [9.608, 6.411, 8.601], [4.755, 3.789, 8.37], [7.099, 3.808, 9.689], [4.776, 5.938, 15.46], [0.142, 10.318, 11.222], [3.973, 8.956, 5.971], [8.158, 4.334, 11.857], [6.451, 1.424, 6.89], [7.061, 1.938, 11.662], [5.245, 3.77, 11.398], [10.213, 9.863, 7.449], [9.705, 4.599, 11.156], [-0.068, 3.362, 10.408], [1.187, 9.284, 5.372], [5.598, 6.073, 9.494], [4.808, 4.627, 14.449], [9.506, 5.06, 7.703], [9.521, 5.927, 10.18], [3.72, 4.304, 11.667], [5.422, 9.258, 8.289], [1.712, 4.614, 7.429], [3.032, 2.526, 6.696], [6.487, 8.022, 6.24], [5.645, 2.652, 6.178], [4.046, 6.593, 9.708], [9.346, 2.083, 6.152], [3.34, 6.514, 8.269], [2.411, 8.58, 6.243], [6.914, 4.845, 7.437], [7.432, 10.28, 13.04], [8.411, 7.38, 7.976], [0.491, 9.427, 9.912], [9.173, 0.466, 11.157], [1.37, 2.503, 10.454], [0.404, 7.352, 8.372], [8.251, 6.157, 5.653], [1.647, 2.975, 7.451], [6.047, 0.08, 6.087], [4.487, 7.582, 15.631], [5.942, 1.275, 8.423], [6.823, 3.441, 11.231], [10.173, 9.781, 5.828], [5.678, 10.463, 9.337], [8.738, 3.546, 5.669], [4.411, 10.574, 10.332], [0.667, 8.96, 8.393], [6.295, 4.515, 13.792], [1.727, 7.166, 12.782], [2.803, 9.85, 12.178], [-0.325, 1.417, 17.59], [1.415, 4.58, 21.697], [8.412, 4.574, 21.703], [-0.337, 0.438, 21.405], [-0.331, 7.163, 22.798], [6.697, 8.137, 19.131], [4.978, 9.538, 19.636], [6.666, 5.689, 21.418], [3.128, 1.852, 15.241], [6.666, 0.44, 21.412], [4.918, 6.019, 23.229], [-0.352, 3.16, 21.214], [3.165, 1.91, 22.798], [3.975, 7.453, 17.181], [1.413, 0.77, 23.215], [4.867, 4.312, 19.537], [4.912, 3.208, 23.182], [8.523, 7.043, 19.341], [1.424, 8.463, 23.161], [3.182, 8.412, 21.209], [-0.34, 1.911, 22.797], [4.866, 6.994, 19.428], [3.173, 7.165, 22.797], [1.342, 4.351, 19.48], [8.419, 8.46, 23.175], [3.342, 10.012, 17.777], [1.419, 6.023, 23.221], [1.407, 3.21, 23.164], [4.919, 9.825, 21.693], [-0.268, 8.195, 19.028], [8.415, 0.765, 23.223], [3.168, 0.44, 21.403], [4.923, 8.461, 23.173], [6.541, 2.92, 19.078], [8.164, 0.405, 17.822], [4.918, 4.574, 21.706], [1.846, 2.831, 14.179], [3.096, 3.1, 19.04], [1.444, 1.826, 19.483], [4.991, 5.628, 17.897], [4.91, 0.765, 23.22], [8.359, 4.298, 19.57], [0.08, 9.47, 17.428], [6.662, 1.911, 22.805], [4.67, 1.825, 19.163], [8.414, 9.824, 21.696], [4.412, 3.364, 15.343], [8.422, 6.018, 23.227], [3.173, 3.161, 21.216], [1.441, 9.533, 19.573], [3.17, 5.687, 21.413], [1.489, 0.458, 18.065], [6.598, 4.296, 17.624], [8.4, 5.703, 15.824], [0.884, 5.476, 15.474], [8.406, 3.208, 23.18], [6.661, 3.158, 21.22], [1.417, 9.829, 21.689], [-0.443, 6.854, 17.388], [-0.335, 5.686, 21.412], [3.306, 8.32, 19.037], [4.524, 0.588, 14.598], [-0.415, 2.88, 19.113], [2.632, 1.999, 17.192], [8.32, 1.83, 19.293], [6.506, 1.487, 17.58], [1.229, 5.451, 17.669], [1.608, 7.089, 18.834], [-0.337, 8.411, 21.212], [6.671, 7.165, 22.804], [8.315, 5.552, 17.918], [6.672, 8.409, 21.214], [8.404, 0.074, 15.792], [6.672, 6.78, 17.644], [5.755, 9.752, 13.934], [8.165, 4.87, 14.049], [0.007, 7.043, 12.602], [0.2, 8.306, 14.902], [3.373, 8.265, 14.747], [6.568, 9.55, 17.732], [5.079, 0.265, 18.154], [-0.429, 4.267, 17.655], [3.757, 4.786, 13.21], [10.691, 5.052, 12.382], [3.12, 4.695, 17.624], [1.896, 8.926, 13.652], [0.152, 9.343, 12.542], [9.021, 6.691, 13.59], [-0.282, 10.12, 15.527], [0.656, 4.141, 14.158], [5.888, 8.328, 15.268], [9.944, 6.722, 15.474], [9.464, 3.456, 14.219], [8.56, 9.57, 19.405]]}, "run_times": ["melt and quench of 2 cells with the learned potential PET-MAD, 64 runs (166 atoms): 2,485 to 5,979 s each on 4 vCPUs (AMD EPYC, Intel Xeon).", "r²SCAN relaxation, 128 runs (166 atoms): 150 to 1,558 s each on 16 vCPUs (AMD EPYC, Intel Xeon).", "HSE06 single point, 4 runs (166 atoms): 434 to 637 s each on 16 vCPUs (AMD EPYC)."]}